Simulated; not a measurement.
{"film": "amorphous Ga–Zn oxide (Ga:Zn = 2:1)", "defect": "one N in place of an O", "series": "N atoms in place of O in amorphous Ga–Zn oxide (Ga:Zn = 2:1), from site to site", "method": "Plane-wave PAW DFT in our DFT code, at the one k-point (¼, ¼, ¼) and at the film's own fixed lattice. r²SCAN found the structures, with the middle of a smooth cutoff at 330 eV in the searches and then at 540 eV. HSE06, DD-PBE0 and HISS are single points at those structures, at 510 eV. DD-PBE0 has 1/ε∞ = 0.313 of exact exchange, by the film's calculated ε∞, and HISS is a double range-separated hybrid. An even number of electrons was relaxed without spin, and then tested for a lower magnetic state in r²SCAN, but not in the hybrids. \"HSE06, relaxed\" is no single point, but has each structure converged again in HSE06. At each charge DFT relaxed starting structures about the site. Where a first round of those gave a form of the wanted sort, with an even number of electrons, a learned potential proposed more. The lowest form of that sort was taken, which needn't be the lowest in the cell. Where hops were searched, it then settled, step by step, into any lower minimum that it reaches with its charge kept, either over less than 0.2 eV or, if that minimum is no hop away, by a way no higher than its lowest hop. The film wasn't annealed about it. At −1 it's the ion N³⁻ at the chosen O's site, or within 2.5 Å of it. At 0 that N has one hole, and at +1 it's bonded to a neighbouring O, wherever the two then lie. A lone N with two holes, or one that is bonded to several O, wasn't searched. A single hole counts as trapped if two atoms have at least 0.45 of its spin in r²SCAN, by Hirshfeld's moments. r²SCAN tends to spread a hole, and to distort the film too little about it. It may find none where a hybrid would, and the hybrids' single points may bind one too weakly. That, or a missed form, would make the correlation energy U too low. A formation energy has the Fermi level at the same method's conduction edge, counts N from ½N₂ and O from ½O₂ at rest, and has Kumagai and Oba's correction for a charge's images. A level (q/q′) is the Fermi level at which those charges' lowest forms tie. Unless they say otherwise, levels are counted from the same method's conduction edge in the perfect cell, with its atoms at rest, so a positive one is in the band. The valence edge is that cell's highest filled level, and a level under it means that the holes would rather be in the band. Two charges' forms may lie at different places, and what is calculated from both then includes the energy of that move. The edges are from a 2×2×2 mesh through Γ. Electrons that spread over more than a quarter of the atoms are the band's, and give no value. Atoms' charges and spins, lengths and harmonic wavenumbers are r²SCAN's, the last with all but the defect's own atoms held. A free energy adds the ideal gases, those atoms' modes and an O₂'s spin states, less the chosen O's three modes for each O of the film that those atoms include or replace, and no other change in the film's vibrations or edges. To see whether the glass itself had relaxed, each of r²SCAN's forms was undone and relaxed, which can miss a gain. A form one hop away wasn't, and may include one. It's the end of a hop that was recorded, and others may end lower. In, Ga and Zn count as bonded to O, F or N within 2.65, 2.35 and 2.5 Å, and to Cl within 0.35 more. Two anions are bonded within 2.1 Å, or 2.3 with Cl. A metal's count of O leaves out an added O₂. Its bond to O is broken or made if it passes that length by 0.15 Å on both sides. Coordinates are in Å from the middle of the defect's anions, or from the O that has most of a lone hole, as are a form's distances to the chosen site and to other forms. The film's change leaves out any atom that is added or taken out, with its bonds.", "film's_making": "The film is modelled by 8 cubic, periodic and stoichiometric cells of 168 atoms, with no surface and no hydrogen of their own. A learned potential cooled each from a melt, at 10 K/ps from 1,900 to 700 K, at no pressure. r²SCAN relaxed the cells to zero pressure, though a cube keeps a shear stress of about 1 GPa, and aged them: it put a vacancy (neutral, and +2) or a proton at each O, or a hydride beside each metal atom, relaxed, undid that and relaxed again, and kept any form that was over 0.04 eV lower with no O–O or metal–metal bond. A wider search can still find lower ones. A sputtered or ALD film isn't made so, and its structure may differ.", "known_errors": "At 30 sites of ten such defects in three compositions, r²SCAN's search was repeated with up to twice the starts and other random shakes. Of their 55 forms, 51 kept their energy within 0.05 eV. The other four differed by 0.3 to 0.5 eV (20 to 35% of r²SCAN's mean gap), two each way, so a search can miss a lower form. In cells four times as large, relaxed again in r²SCAN at the lower cutoff and with no new search, 55 formation energies moved by 0.13 eV, and 39 levels by 0.12 (root mean squares; both about 9% of that gap). Those of charged added O, of two holes and of two trapped electrons moved by up to 0.5. At the same structures, 16 r²SCAN levels differed in VASP by 0.04 eV, and 47 formation energies by 0.08 (root mean squares; 3 and 6% of that gap). From each method's conduction edge, 27 two-electron levels of added O, and of N, F or Cl in an O's place, lay on average 0.60 eV higher in r²SCAN than in the RPA with G₀W₀'s edge, and 0.42 higher in HSE06 (20 and 14% of G₀W₀'s gap). DD-PBE0's and HISS's differed from the RPA's by 2 and 4% of it (root mean squares).", "lab_check": "No energy or level of this defect in an amorphous film was compared with a measurement, so those and their trends with composition are unchecked. In crystals, the enthalpies of making Zn₃N₂, GaN and InN from their metals' oxides and N₂, with O₂ given off, were compared with measured ones, at 298 K and with r²SCAN's harmonic modes. HSE06's were 8% too low (0.39 eV for each N; a root mean square), which misses our bar of 0.2 eV, DD-PBE0's 8%, r²SCAN's 6% and HISS's 3%. HSE06's changes between metals were off by 22% of the measured changes, within our bar of 50%. In crystalline ZnO, the (0/−1) level's depth under the conduction edge was compared with a measured optical threshold. HSE06's was 45% too shallow (0.95 eV), which misses our bar of 0.3 eV, r²SCAN's 72%, DD-PBE0's 30% and HISS's 27%, though a threshold can overstate a level's depth. There HSE06 puts most of the neutral form's hole on N, as is observed. The level's change between oxides is unchecked. HSE06's gap of amorphous InGaZnO₄ is 21% under measured ones, and DD-PBE0's and HISS's are 8 to 9% over.", "cell": {"atoms": "Ga48 Zn24 O96", "side_Å": 12.77, "film's_density_g/cm³": 5.08}, "site": "cell 2, site 156 (Ga3), an O that was chosen at random, apart from its cell's others", "that_O_in_the_perfect_film": {"its_metals_(and_how_many_O_each_has)": "Ga at 1.86 Å (4 O), Ga at 1.92 Å (5 O), Ga at 2.02 Å (5 O)", "Bader_charge_e": -1.31, "electron's_potential_energy_over_the_mean_at_O_eV": 0.11, "atoms_within_3.5_Å_of_it_xyz": "O 0.00 0.00 0.00; Ga 0.93 -0.51 1.54; Ga -1.83 -0.54 -0.23; Ga 0.78 -1.26 -1.38; O -0.92 -2.11 -0.99; O 2.51 -0.49 -0.91; O -0.48 -1.04 2.60; Zn 0.17 2.98 0.00; O -2.48 0.32 -1.75; O -2.82 0.52 1.06; O 1.37 2.34 -1.53; O 2.10 -1.88 1.39; O 1.91 0.86 2.37; O -0.60 2.45 1.96; O 0.82 -0.47 -3.07; Ga 2.82 1.17 -1.53; O -1.74 2.97 -0.54"}, "cell's_gap_eV": {"r²SCAN": 1.55, "HSE06": 2.74, "DD-PBE0": 4.08, "HISS": 3.7, "HSE06, relaxed": 2.79}, "calculated_static_permittivity_in_the_correction": 10.4, "charges": [{"charge": "+1", "starting_structures": "33", "it_is": "N bonded to an O", "bonds": ["O–N at 1.515 Å"], "its_anions": [{"atom": "O", "its_metals_(and_how_many_O_each_has)": "Ga at 1.86 Å (4 O), Zn at 2.09 Å (4 O)", "Bader_charge_e": -0.9}, {"atom": "N", "its_metals_(and_how_many_O_each_has)": "Ga at 1.91 Å (3 O), Ga at 1.99 Å (3 O), Ga at 2.07 Å (4 O)", "Bader_charge_e": -0.95}], "from_the_chosen_site_Å": 2.1, "film's_change": {"furthest_move": "O by 0.89 Å", "move_over_0.5_Å": "1 O, 3 Ga and 1 Zn", "bonds_broken": "2 Ga–O and 1 Zn–O", "bonds_made": "2 Ga–O"}, "atoms_within_3.5_Å_xyz": "O 0.02 -0.52 0.55; N -0.02 0.52 -0.55; Ga 1.88 0.40 -0.72; Ga -1.15 1.97 0.22; Ga -1.33 -1.81 0.49; Ga -1.44 0.10 -1.99; Zn 0.01 0.23 2.50; O -1.50 1.35 1.92; O -2.31 -1.48 -1.10; O -2.47 1.38 -0.92; O -0.28 -1.30 -2.76; O 2.86 -1.09 -0.49; O 2.57 1.71 0.42; O -0.47 -3.24 -0.28; O -2.46 -1.47 1.91; O -0.14 3.45 0.15; O 2.29 0.53 -2.57", "its_own_atoms'_wavenumbers_cm⁻¹": [839, 714, 560, 491, 331, 297], "formation_energy_eV": {"r²SCAN": 5.97, "HSE06": 6.19, "DD-PBE0": 6.82, "HISS": 6.84, "HSE06, relaxed": 6.2}, "of_which_the_images'_correction_in_r²SCAN_eV": 0.18, "to_add_for_a_free_energy_eV": {"against": "1 bar of N₂ and 0.2 bar of O₂"}}, {"charge": "0", "starting_structures": "8, of which 1 shared their charge with a band, or had no bond to hold it and 2 trapped their charge on other atoms", "its_anions": [{"atom": "N", "its_metals_(and_how_many_O_each_has)": "Ga at 1.91 Å (3 O), Ga at 1.94 Å (4 O), Ga at 1.97 Å (4 O)", "Bader_charge_e": -1.2, "spin": 0.7}], "atoms_with_at_least_0.1_of_the_hole's_spin": [{"atom": "N", "its_metals_(and_how_many_O_each_has)": "Ga at 1.91 Å (3 O), Ga at 1.94 Å (4 O), Ga at 1.97 Å (4 O)", "Bader_charge_e": -1.2, "spin": 0.7, "is_the_defect's_own_atom": true}, {"atom": "O", "its_metals_(and_how_many_O_each_has)": "Ga at 1.85 Å (5 O), Ga at 2.00 Å (4 O), Ga at 2.01 Å (4 O)", "Bader_charge_e": -1.24, "spin": 0.16, "from_the_first_Å": 2.4, "is_the_defect's_own_atom": false}], "from_the_chosen_site_Å": 0.16, "film's_change": {"furthest_move": "O by 0.15 Å"}, "atoms_within_3.5_Å_xyz": "N 0.00 0.00 0.00; Ga 0.96 -0.39 1.60; Ga -1.89 -0.37 -0.23; Ga 0.81 -1.10 -1.42; O -0.95 -1.96 -1.00; O 2.62 -0.39 -0.98; O -0.41 -0.95 2.69; O -2.53 0.50 -1.75; O 2.17 -1.73 1.43; O -2.85 0.70 1.08; O 1.34 2.42 -1.49; Zn 0.17 3.18 0.02; O 1.95 1.01 2.37; O -0.56 2.53 1.94; O 0.85 -0.34 -3.12; Ga 2.85 1.31 -1.52", "formation_energy_eV": {"r²SCAN": 4.52, "HSE06": 4.62, "DD-PBE0": 4.63, "HISS": 4.71, "HSE06, relaxed": 4.61}}, {"charge": "−1", "starting_structures": "23", "it_is": "a nitride ion", "its_anions": [{"atom": "N", "its_metals_(and_how_many_O_each_has)": "Ga at 1.89 Å (3 O), Ga at 1.92 Å (3 O), Ga at 2.00 Å (4 O), Zn at 2.03 Å (4 O)", "Bader_charge_e": -1.61}], "from_the_chosen_site_Å": 0.21, "film's_change": {"furthest_move": "Zn by 0.78 Å", "move_over_0.5_Å": "2 Zn", "bonds_broken": "1 Zn–O", "bonds_made": "1 Zn–O"}, "atoms_within_3.5_Å_xyz": "N 0.00 0.00 0.00; Ga 0.81 -0.67 1.57; Ga -1.81 -0.57 -0.22; Ga 0.71 -1.34 -1.31; Zn 0.09 2.02 0.03; O -1.04 -2.23 -0.89; O 2.57 -0.72 -0.99; O -0.56 -1.26 2.67; O 1.39 2.18 -1.59; O -2.58 0.20 -1.74; O -2.91 0.32 1.11; O -0.73 2.24 2.07; O 1.81 0.65 2.50; O 2.03 -2.01 1.43; O 0.78 -0.65 -3.06; O -1.72 2.78 -0.54; Ga 2.81 0.97 -1.59", "its_own_atoms'_wavenumbers_cm⁻¹": [679, 597, 530], "formation_energy_eV": {"r²SCAN": 3.45, "HSE06": 3.17, "DD-PBE0": 2.67, "HISS": 2.99, "HSE06, relaxed": 3.14}, "of_which_the_images'_correction_in_r²SCAN_eV": 0.12, "to_add_for_a_free_energy_eV": {"against": "1 bar of N₂ and 0.2 bar of O₂", "100 °C": -0.05}}], "between_the_charges'_forms_in_r²SCAN_Å": {"+1 and 0": 2.1, "+1 and −1": 2.2, "0 and −1": 0.4}, "levels_from_the_conduction_edge_eV": {"(+1/−1)": {"r²SCAN": -1.26, "HSE06": -1.51, "DD-PBE0": -2.08, "HISS": -1.92, "HSE06, relaxed": -1.53}, "(+1/0)": {"r²SCAN": -1.44, "HSE06": -1.57, "DD-PBE0": -2.19, "HISS": -2.12, "HSE06, relaxed": -1.59}, "(0/−1)": {"r²SCAN": -1.08, "HSE06": -1.45, "DD-PBE0": -1.96, "HISS": -1.72, "HSE06, relaxed": -1.47}}, "those_levels_over_the_valence_edge_eV": {"(+1/−1)": {"r²SCAN": 0.29, "HSE06": 1.23, "DD-PBE0": 2.01, "HISS": 1.78, "HSE06, relaxed": 1.26}, "(+1/0)": {"r²SCAN": 0.1, "HSE06": 1.17, "DD-PBE0": 1.89, "HISS": 1.58, "HSE06, relaxed": 1.2}, "(0/−1)": {"r²SCAN": 0.47, "HSE06": 1.29, "DD-PBE0": 2.12, "HISS": 1.98, "HSE06, relaxed": 1.32}}, "correlation_energy_U,_the_second_electron's_level_less_the_first's_eV": {"r²SCAN": 0.37, "HSE06": 0.12, "DD-PBE0": 0.23, "HISS": 0.4, "HSE06, relaxed": 0.11}, "stablest_of_these_charges_at_the_conduction_edge,_before_any_hop": {"r²SCAN": "−1", "HSE06": "−1", "DD-PBE0": "−1", "HISS": "−1", "HSE06, relaxed": "−1"}, "those_methods_agree_on_it": true, "formation_energy_of_this_site's_bare_vacancy,_before_any_settling_elsewhere,_by_charge_eV": {"+2": {"r²SCAN": 4.09, "HSE06": 4.48, "DD-PBE0": 5.68, "HISS": 5.55, "HSE06, relaxed": 4.53}, "0": {"r²SCAN": 4.27, "HSE06": 4.09, "DD-PBE0": 4.22, "HISS": 4.5, "HSE06, relaxed": 4.08}}, "energy_of_filling_it_from_½N₂,_with_electrons_at_the_conduction_edge_eV": {"from charge 0 to −1": {"r²SCAN": -0.82, "HSE06": -0.92, "DD-PBE0": -1.55, "HISS": -1.51, "HSE06, relaxed": -0.94}, "from charge +2 to −1": {"r²SCAN": -0.64, "HSE06": -1.31, "DD-PBE0": -3.01, "HISS": -2.55, "HSE06, relaxed": -1.39}}, "notes": ["At charge +1, the film doesn't go back once the defect is undone, but in r²SCAN stays 0.36 eV over where it began."], "note_on_the_runs": "A run of rough relaxations has up to four, with the time of all and the steps of the longest.", "run_times": ["rough r²SCAN relaxations of a search, in our DFT code, 34 runs (168 atoms): 57 to 1,411 s each on 4 vCPUs (AMD EPYC, Intel Xeon).", "relaxations with a learned potential, and not DFT, 2 runs (168 atoms): 6 to 7 s each on one shared H100.", "r²SCAN relaxation and single point, in our DFT code, 5 runs (168 atoms): 152 to 310 s each on 8 vCPUs (AMD EPYC).", "single points in HSE06, DD-PBE0, HISS, with the search for lower states, in our DFT code, 3 runs (168 atoms): 40 to 100 s each on one H100.", "HSE06 relaxation and single point, in our DFT code, 3 runs (168 atoms): 21 to 44 s each on one H100.", "r²SCAN force constants by finite differences, in our DFT code, 3 runs (168 atoms): 248 to 546 s each on 8 vCPUs (AMD EPYC, Intel Xeon).", "the molecule N₂ in each method, with its modes, in our DFT code (2 atoms): 212 s on 8 vCPUs (Intel Xeon).", "the molecule O₂ in each method, in our DFT code (2 atoms): 43 s on one H200.", "single points in HSE06, DD-PBE0, HISS, with the search for lower states, in our DFT code (168 atoms): 1,977 s on 16 vCPUs (Intel Xeon).", "HSE06 relaxation and single point, in our DFT code (168 atoms): 327 s on 16 vCPUs (AMD EPYC).", "single points in r²SCAN, HSE06, DD-PBE0, HISS, with the search for lower states, in our DFT code (168 atoms): 2,506 s on 32 vCPUs (AMD EPYC).", "single points in HSE06, with the search for lower states, in our DFT code (168 atoms): 42 s on one H100."]}